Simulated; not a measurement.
{"formula": "Cs4Mn3Cl10", "space_group": "I4/mmm", "property": "relaxed structure and formation energy", "method": {"name": "r²SCAN+U+rVV10 (U = 1.7 eV on Mn)", "program": "dft", "known_error": "On oxides and halides with a U in our tests, it missed measured formation enthalpies by 0.03 eV per atom and volumes by 2% on average. Its competing phases and elements may have used any of our builds. Put on one zero, their energies agreed within 0.13 meV per atom in nine of ten, but about one magnetic run in fifty ended in another state."}, "notes": ["A learned potential took the relaxation's first steps, and DFT finished it. No distortion of lower symmetry was looked for, except any that an order of spins or orbitals brings, so the crystal may be unstable against one.", "The hull is built from a list of measured and predicted phases of these elements, in the same method. Most of those were relaxed by a learned potential and then loosely by DFT, which in a few left the potential's cell as it was.", "The energies of the metals with a U, and of O₂, F₂ and Cl₂, each have a shift that is fitted to measured formation enthalpies.", "A label such as Cs1 counts that element's sites, in the structure's order.", "The formation energy is relative to bcc Cs, Mn's fitted energy and Cl₂'s fitted energy.", "Our list of phases has no other structure of this formula, so none was compared.", "Its gap is called direct or indirect in the zone of the magnetic cell, which is twice as large as the crystal's primitive cell and folds its bands.", "In our tests on five chlorides and bromides, the gap in r²SCAN with a U was up to 1.5 eV too narrow.", "r²SCAN+U+rVV10 can choose the wrong magnetic order, or give one to a crystal that really has none."], "structure": {"cell": {"a": 5.099, "c": 37.121}, "sites": [["Cs", "4e", 0, 0, 0.2987], ["Cs", "4e", 0, 0, 0.4322], ["Mn", "2a", 0, 0, 0], ["Mn", "4e", 0, 0, 0.1381], ["Cl", "4c", 0, 0.5, 0], ["Cl", "4e", 0, 0, 0.0686], ["Cl", "4e", 0, 0, 0.2056], ["Cl", "8g", 0, 0.5, 0.1363]], "relaxed_in": "r²SCAN+U+rVV10 (U = 1.7 eV on Mn)", "before_relaxation": {"source": "a calculated one from the Alexandria database", "space_group": "I4/mmm", "cell": {"a": 5.175, "c": 37.638}, "sites": [["Cs", "4e", 0, 0, 0.2993], ["Cs", "4e", 0, 0, 0.4325], ["Mn", "2a", 0, 0, 0], ["Mn", "4e", 0, 0, 0.1376], ["Cl", "4c", 0, 0.5, 0], ["Cl", "4e", 0, 0, 0.0682], ["Cl", "4e", 0, 0, 0.204], ["Cl", "8g", 0, 0.5, 0.1361]]}}, "values": {"formation_energy_eV_per_atom": -2.017, "energy_above_hull_meV_per_atom": 2, "band_gap_eV": 4.62, "gap_is_direct": false, "least_direct_gap_eV": 4.74, "density_g_per_cm3": 3.62, "volume_Å3_per_atom": 28.39, "magnetic_order": "antiferromagnetic", "kind_of_order_is_decided_in_this_method": true, "net_moment_μB_per_formula_unit": 0.0, "dimensions_of_bonding": 3, "is_polar": false, "nearest_neighbours_Å": {"Mn–Cl": 2.51, "Cs–Cl": 3.46}, "neighbours": {"Cs1": "9 Cl (1 at 3.46, 4 at 3.51 and 4 at 3.61 Å)", "Cs2": "12 Cl (4 at 3.58, 4 at 3.60 and 4 at 3.61 Å) [CsCl₁₂ cuboctahedron]", "Mn1 and Mn2": "6 Cl at 2.51 to 2.58 Å [MnCl₆ octahedron]", "Cl1, Cl2 and Cl4": "2 Mn at 2.55 to 2.58 Å (177 to 180° apart) and 4 Cs at 3.51 to 3.61 Å", "Cl3": "1 Mn at 2.51 Å and 5 Cs (1 at 3.46 and 4 at 3.61 Å)"}, "lowest_mixture_of_other_formulas": [{"formula": "CsMnCl3", "space_group": "R-3m", "share_of_atoms": 0.588, "formation_energy_eV_per_atom": -1.982, "structure_is_from": "the Materials Project"}, {"formula": "Cs2MnCl4", "space_group": "I4/mmm", "share_of_atoms": 0.412, "formation_energy_eV_per_atom": -2.071, "structure_is_from": "the Materials Project"}], "energy_above_that_mixture_meV_per_atom": 2}, "notes_on_the_results": {"notes": ["Through its 6 Cl, Mn1 shares corners with 6 Mn (Mn–Cl–Mn 180°). Through its 6 Cl, Mn2 shares corners with 5 Mn (Mn–Cl–Mn 177 to 180°). That count leaves out Cs.", "The relaxed crystal is itself among the listed phases, one from Alexandria.", "Occupations of the d shells' natural orbitals, out of 1 for each spin, with U = 1.7 eV on Mn: Mn1, majority 1.00 × 3, 0.99 × 2 and minority 0.09 × 2, 0.03 × 3; Mn2, majority 1.00 × 3, 0.99 × 2 and minority 0.10, 0.09, 0.03 × 3."]}, "run_times": {"relaxation_and_ground_state": ["The learned potential PET-OMat, first guess at the structure, which DFT may not use (17 atoms): 10 s on 4 vCPUs (Intel Xeon).", "r²SCAN+U+rVV10 single point, 7 runs (spin-polarised): from 9 s (17 atoms, 25 k-points, light settings) to 45 s (34 atoms, 16 k-points, light settings) on 4 vCPUs, summing to 2.5 min.", "r²SCAN+U+rVV10 single point, 5 runs (spin-polarised): from 6 s (17 atoms, 4×4×4 k-mesh, light settings) to 26 s (34 atoms, 32 k-points, light settings) on 16 vCPUs (AMD EPYC), summing to 60 s.", "r²SCAN+U+rVV10 single point, 2 runs (34 atoms, spin-polarised): 3 s (32 k-points, light settings) and 3 s (48 k-points) on one H100 GPU.", "r²SCAN+U+rVV10 relaxation (17 atoms, 25 k-points, spin-polarised, 5 steps): 19 s on 4 vCPUs (AMD EPYC 9R45).", "r²SCAN+U+rVV10 single point with band energies (34 atoms, 48 k-points, bands at 28 k-points, spin-polarised): 4 s on one H100 GPU.", "r²SCAN+U+rVV10 single point with band energies (34 atoms, 48 k-points, bands at 33 k-points, spin-polarised): 1.7 min on 16 vCPUs (Intel Xeon).", "Together these used 55 vCPU-minutes and 11 s of an H100."]}}